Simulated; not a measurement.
{"formula": "BaTcO3", "space_group": "P6_3/mmc", "property": "band gap", "method": {"name": "HSE06, without phonons or spin–orbit coupling", "program": "dft", "known_error": "In our one test on a magnet of a 4d or 5d metal HSE06's gap was about 2 eV wider than the measured one, and in 44 magnetic insulators of 3d metals it missed by 0.7 eV on average."}, "notes": ["Excitations within a partly filled d shell can absorb light far below this gap.", "The remaining notes are on the crystal's structure and ground state.", "r²SCAN can choose the wrong magnetic order, or give one to a crystal that really has none."], "values": {"band_gap_eV": 2.89, "gap_type": "indirect", "valence_top_at": "M", "conduction_bottom_at": "A", "least_direct_gap_eV": 2.99, "least_direct_gap_at": "L"}, "structure": {"cell": {"a": 5.773, "c": 14.093}, "sites": [["Ba", "2b", 0, 0, 0.25], ["Ba", "4f", "1/3", "2/3", 0.0921], ["Tc", "2a", 0, 0, 0], ["Tc", "4f", "1/3", "2/3", 0.6583], ["O", "6h", 0.5109, 0.0218, 0.25], ["O", "12k", 0.1654, 0.3308, 0.5807]], "relaxed_in": "r²SCAN", "starting_structure": "a calculated one from the Materials Project"}, "ground_state": {"method": "r²SCAN", "program": "dft", "energy_above_hull_meV_per_atom": 0, "band_gap_eV": 1.54, "magnetic_order": "antiferromagnetic"}, "run_times": {"this_property": ["HSE06 single point with band energies (30 atoms, 32 k-points, bands at 3 k-points, spin-polarised): 2.4 min on 16 vCPUs (Intel Xeon)."]}}